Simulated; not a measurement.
{"formula": "MnSn2F6", "space_group": "P-3m1", "property": "relaxed structure and formation energy", "method": {"name": "r²SCAN+U+rVV10 (U = 1.7 eV on Mn)", "program": "dft", "known_error": "On oxides and halides with a U in our tests, it missed measured formation enthalpies by 0.03 eV per atom and volumes by 2% on average; but in 131 F-rich crystals, r²SCAN+rVV10, mostly without a U, made every volume smaller than the measured one, by 6% on average. Its competing phases and elements may have used any of our builds. Put on one zero, their energies agreed within 0.13 meV per atom in nine of ten, but about one magnetic run in fifty ended in another state."}, "notes": ["The values with spin–orbit coupling rest on a further run, with no atom moved and the spins started along c. All the others leave it out.", "The hull is built from a list of measured and predicted phases of these elements, in the same method. Most of those were relaxed by a learned potential and then loosely by DFT, which in a few left the potential's cell as it was.", "The energies of the metals with a U, and of O₂, F₂ and Cl₂, each have a shift that is fitted to measured formation enthalpies.", "In our tests on fluorides of Cr and Co, the method favoured the metal's higher valence by about 0.2 eV per metal atom, which bears on the energy above the hull.", "The formation energy is relative to Mn's fitted energy, grey Sn and F₂'s fitted energy.", "Our list of phases has no other structure of this formula, so none was compared.", "In our tests on five chlorides and bromides, the gap in r²SCAN with a U was up to 1.5 eV too narrow. We have tested no fluoride, whose gap may be several eV too narrow.", "r²SCAN+U+rVV10 can choose the wrong magnetic order, or give one to a crystal that really has none."], "caution": "Some of these results are doubtful; see the notes after them.", "values": {"formation_energy_eV_per_atom": -2.524, "energy_above_hull_meV_per_atom": 75, "band_gap_eV": 3.0, "gap_is_direct": false, "least_direct_gap_eV": 3.27, "density_g_per_cm3": 4.98, "volume_Å3_per_atom": 15.07, "magnetic_order": "ferromagnetic", "kind_of_order_is_decided_in_this_method": false, "net_moment_μB_per_formula_unit": 5.0, "formation_energy_with_spin_orbit_eV_per_atom": -2.517, "band_gap_with_spin_orbit_eV": 2.99, "dimensions_of_bonding": 2, "is_polar": false, "nearest_neighbours_Å": {"Sn–F": 2.11, "Mn–F": 2.13}, "neighbours": {"Mn": "6 F at 2.13 Å [MnF₆ octahedron, angles 85 to 95°]", "Sn": "3 F at 2.11 Å [SnF₃ trigonal pyramid]", "F": "1 Sn at 2.11 Å and 1 Mn at 2.13 Å (Sn–F–Mn 172°)"}, "shortest_distances_of_other_pairs_Å": {"Sn–Sn": 3.49, "Mn–Sn": 3.96}, "lowest_mixture_of_other_formulas": [{"formula": "SnF2", "space_group": "Pbcn", "share_of_atoms": 0.667, "formation_energy_eV_per_atom": -2.426, "structure_is_from": "our own calculations"}, {"formula": "MnF2", "space_group": "Pbcn", "share_of_atoms": 0.333, "formation_energy_eV_per_atom": -2.944, "structure_is_from": "the Materials Project"}], "energy_above_that_mixture_meV_per_atom": 75}, "structure": {"cell": {"a": 5.978, "c": 4.382}, "sites": [["Mn", "1a", 0, 0, 0], ["Sn", "2d", "1/3", "2/3", 0.4422], ["F", "6i", 0.1757, 0.8243, 0.7478]], "relaxed_in": "r²SCAN+U+rVV10 (U = 1.7 eV on Mn)", "before_relaxation": {"source": "a calculated one from the Alexandria database", "space_group": "P-3m1", "cell": {"a": 6.133, "c": 4.643}, "sites": [["Mn", "1a", 0, 0, 0], ["Sn", "2d", "1/3", "2/3", 0.4811], ["F", "6i", 0.1732, 0.8268, 0.7573]]}}, "notes_on_the_results": {"notes": ["DFT reaches this structure both by itself and after a learned potential has taken the relaxation's first steps. No distortion of lower symmetry was looked for, except any that an order of spins or orbitals brings, so the crystal may be unstable against one.", "Another state ties with parallel spins, which are shown by convention.", "The lowest orders that were compared lie within 1 meV per magnetic atom of each other, so in this method the crystal would order only below about 10 K, if at all, unless other pairs of spins couple more strongly.", "Through its 6 F, Mn shares corners with 6 Sn. Through its 3 F, Sn shares corners with 3 Mn.", "The strongest bonds, judged by their lengths, form layers, and the shortest contact between those is F–F at 2.83 Å.", "The SnF₂ in the mixture lies 5 meV per atom below a measured form, which is in space group C2/c (COD 1523455).", "The MnF₂ in the mixture lies 3 meV per atom below its usual form, which is in space group P4_2/mnm (COD 9007535).", "The magnetic order is undecided, since the lowest states are too close to rank with confidence.", "The gap depends on the order: in r²SCAN+U+rVV10 and on the same k-points, another state, with opposed spins and no net moment, has a gap that is 0.22 eV wider.", "Occupations of the d shells' natural orbitals, out of 1 for each spin, with U = 1.7 eV on Mn: Mn, majority 1.00 × 3, 0.99 × 2 and minority 0.07 × 2, 0.02 × 3.", "The band gap is indirect, from L to K. Both edges of the gap belong to the majority spin. The least direct gap within one spin lies at a point near k = (0.36, 0.28, 0). Here k is in the reciprocal axes of the conventional cell."]}, "run_times": {"relaxation_and_ground_state": ["The learned potential PET-OMat, first guess at the structure, which DFT may not use (9 atoms): 10 s on 4 vCPUs (AMD EPYC).", "r²SCAN+U+rVV10 single point, 6 runs (spin-polarised): from 6 s (9 atoms, 72 k-points, light settings) to 14 s (18 atoms, 36 k-points, light settings) on 4 vCPUs, summing to 62 s.", "r²SCAN+U+rVV10 single point (18 atoms, 36 k-points, spin-polarised, light settings): 4 s on 16 vCPUs (AMD EPYC).", "r²SCAN+U+rVV10 relaxation, 4 runs (spin-polarised): from 5 s (9 atoms, 432 k-points, 2 steps) to 12 s (18 atoms, 240 k-points, 2 steps) on 16 vCPUs (AMD EPYC), summing to 35 s.", "r²SCAN+U+rVV10 relaxation, 2 runs (9 atoms, spin-polarised): 16 s (72 k-points, 2 steps) and 20 s (60 k-points, 6 steps) on 4 vCPUs (Intel Xeon).", "r²SCAN+U+rVV10 single point with band energies, 3 runs (9 atoms, 480 k-points, spin-polarised): from 5 s (bands at 11 k-points) to 7 s (bands at 63 k-points) on 16 vCPUs (AMD EPYC), summing to 18 s.", "r²SCAN+U+rVV10 single point with band energies (9 atoms, 60 k-points, bands at 13 k-points, spin-polarised): 6 s on 4 vCPUs (AMD EPYC).", "r²SCAN+U+rVV10+SOC single point with band energies (9 atoms, 60 k-points, bands at 13 k-points): 7 s on 16 vCPUs (AMD EPYC).", "Together these used 25 vCPU-minutes."]}}